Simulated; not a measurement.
{"formula": "FeCr2Te4", "space_group": "C2/m", "property": "relaxed structure and formation energy", "method": {"name": "r²SCAN", "program": "dft", "known_error": "On magnetic metals in our tests, it missed measured formation enthalpies by 0.08 eV per atom and volumes by 2% on average. Its competing phases and elements may have used any of our builds. Put on one zero, their energies agreed within 0.13 meV per atom in nine of ten, but about one magnetic run in fifty ended in another state."}, "notes": ["A learned potential took the relaxation's first steps, and DFT finished it. No distortion of lower symmetry was looked for, except any that an order of spins or orbitals brings, so the crystal may be unstable against one.", "The values with spin–orbit coupling rest on a further run, with no atom moved and the spins started along c. All the others leave it out.", "The hull is built from a list of measured and predicted phases of these elements, in the same method. Most of those were relaxed by a learned potential and then loosely by DFT, which in a few left the potential's cell as it was.", "In our tests the cohesive energies of 22 transition metals missed by 0.4 eV per atom on average, and a compound carries its elements' errors in proportion.", "The states at the Fermi level are averaged over about 0.1 eV.", "A label such as Te1 counts that element's sites, in the structure's order.", "Our list of phases has no other structure of this formula, so none was compared.", "The relaxed crystal is itself among the listed phases, one from the Materials Project.", "r²SCAN can give a metal moments that are too large, or that the real one lacks, and can choose the wrong order."], "structure": {"cell": {"a": 13.922, "b": 4.091, "c": 6.976, "beta": 120.53}, "sites": [["Fe", "2a", 0, 0, 0], ["Cr", "4i", 0.2518, 0, 0.2612], ["Te", "4i", 0.1256, 0, 0.4597], ["Te", "4i", 0.3718, 0, 0.0379]], "relaxed_in": "r²SCAN", "before_relaxation": {"source": "a calculated one from the Materials Cloud three-dimensional crystals database, as copied in the data set Massive Atomic Diversity", "space_group": "C2/m", "cell": {"a": 12.864, "b": 3.943, "c": 6.738, "beta": 120.33}, "sites": [["Fe", "2a", 0, 0, 0], ["Cr", "4i", 0.2537, 0, 0.2701], ["Te", "4i", 0.1131, 0, 0.4499], ["Te", "4i", 0.3775, 0, 0.0373]]}}, "values": {"formation_energy_eV_per_atom": -0.314, "energy_above_hull_meV_per_atom": 52, "cohesive_energy_eV_per_atom": 3.27, "band_gap_eV": 0.0, "states_at_fermi_level_per_eV_per_atom": 0.3, "unenhanced_sommerfeld_coefficient_mJ_per_K2_per_mol_of_atoms": 0.71, "density_g_per_cm3": 6.5, "volume_Å3_per_atom": 24.44, "magnetic_order": "ferromagnetic", "kind_of_order_is_decided_in_this_method": true, "net_moment_μB_per_formula_unit": 9.77, "formation_energy_with_spin_orbit_eV_per_atom": -0.307, "band_gap_with_spin_orbit_eV": 0.0, "states_at_fermi_level_with_spin_orbit_per_eV_per_atom": 0.34, "dimensions_of_bonding": 3, "is_polar": false, "nearest_neighbours_Å": {"Cr–Te": 2.74, "Fe–Te": 2.76}, "neighbours": {"Fe": "6 Te (2 at 2.76 and 4 at 2.81 Å) and 2 Cr at 3.02 Å [FeTe₆ octahedron, angles 87 to 93°]", "Cr": "6 Te (3 at 2.74 and 3 at 2.80 Å) and 1 Fe at 3.02 Å [CrTe₆ octahedron, angles 84 to 97°]", "Te1": "3 Cr at 2.74 Å and 1 Fe at 2.76 Å", "Te2": "3 Cr at 2.80 Å and 2 Fe at 2.81 Å"}, "shortest_distances_of_other_pairs_Å": {"Cr–Cr": 3.93}, "lowest_mixture_of_other_formulas": [{"formula": "Cr2Te3", "space_group": "P-31c", "share_of_atoms": 0.714, "formation_energy_eV_per_atom": -0.459, "structure_is_from": "the Materials Project"}, {"formula": "FeTe", "space_group": "Cmme", "share_of_atoms": 0.286, "formation_energy_eV_per_atom": -0.134, "structure_is_from": "the Materials Project"}], "energy_above_that_mixture_meV_per_atom": 52}, "notes_on_the_results": {"notes": ["Through its 6 Te, Fe shares faces with 2 Cr, edges with 2 Fe, and corners with 12 Cr. Through its 6 Te, Cr shares a face with 1 Fe, edges with 6 Cr, and corners with 6 Fe.", "The formation energy is relative to ferromagnetic bcc Fe, antiferromagnetic bcc Cr and trigonal Te."]}, "run_times": {"relaxation_and_ground_state": ["r²SCAN single point (7 atoms, 60 k-points, spin-polarised): 14 s on 4 vCPUs (AMD EPYC).", "r²SCAN single point, 27 runs (spin-polarised): from 9 s (7 atoms, 288 k-points, light settings) to 3.2 min (14 atoms, 288 k-points) on 16 vCPUs, summing to 11 min.", "r²SCAN relaxation, 5 runs (spin-polarised): from 22 s (7 atoms, 240 k-points, 6 steps) to 78 s (14 atoms, 112 k-points, 6 steps) on 16 vCPUs (AMD EPYC), summing to 3.2 min.", "r²SCAN single point with band energies (7 atoms, 576 k-points, bands at 372 k-points, spin-polarised): 39 s on 16 vCPUs (AMD EPYC).", "r²SCAN single point with density of states (7 atoms, 135 k-points, 1,080-point k-mesh for the density of states, spin-polarised): 20 s on 16 vCPUs (AMD EPYC).", "r²SCAN+SOC single point with density of states (7 atoms, 135 k-points, 1,080-point k-mesh for the density of states): 2.5 min on 16 vCPUs (AMD EPYC).", "Together these used 4.6 vCPU-hours."]}}